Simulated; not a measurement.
{"formula": "EuGe(PO4)2", "space_group": "C2/m", "property": "Bader charges", "method": {"name": "r²SCAN, with Bader's analysis of the density", "program": "our DFT code", "known_error": "In our tests on over 100 crystals, our DFT code's and VASP's mean charges of an element differed by 0.01 e in the median, and by about 0.3 e at most, in perchlorates, where our DFT code's match a calculation with all the electrons."}, "notes": ["Sites are numbered by element in the order of the structure's list, and are given only where an element's atoms differ by 0.05 e or more.", "A Bader charge is not an oxidation state: in a salt it's usually smaller, and in an alloy it also counts how the atoms share the space.", "Our own script averages the atoms' charges, and gives any maximum of the density on a bond between two like atoms of a non-metal or metalloid to those atoms.", "The remaining notes are on the crystal's structure and ground state.", "r²SCAN can make the volume of a compound of divalent Eu 5% too small.", "r²SCAN puts europium's filled 4f states too high, so the real gap may be much wider than r²SCAN's.", "r²SCAN can choose the wrong magnetic order, or give one to a crystal that really has none."], "caution": "The crystal's structure or ground state is in some doubt; see the notes after the results.", "values": {"mean_charges_e": {"Eu": 1.71, "Ge": 2.69, "P": 3.89, "O": -1.52}, "charges_of_unlike_sites_e": {"O1": -1.5, "O2": -1.57, "O3": -1.51}, "mean_basin_volumes_Å3": {"Eu": 19.2, "Ge": 5.7, "P": 2.8, "O": 14.4}}, "structure": {"cell": {"a": 7.852, "b": 5.09, "c": 7.35, "beta": 94.34}, "sites": [["Eu", "2a", 0, 0, 0], ["Ge", "2c", 0, 0, 0.5], ["P", "4i", 0.3681, 0, 0.7071], ["O", "4i", 0.2319, 0, 0.5481], ["O", "4i", 0.3091, 0, 0.8976], ["O", "8j", 0.0182, 0.252, 0.3129]], "relaxed_in": "r²SCAN", "starting_structure": "a calculated one, made by putting other elements into a structure from the Materials Project or the Crystallography Open Database and relaxing it with the learned potential PET-OMat"}, "ground_state": {"method": "r²SCAN", "program": "our DFT code", "energy_above_hull_meV_per_atom": 17, "magnetic_order": "ferromagnetic", "kind_of_order_is_decided_in_this_method": false}, "notes_on_the_results": {"notes": ["The remaining notes are on the crystal's structure and ground state.", "Going by its formulas, the lowest mixture of competing phases holds more trivalent Eu than the crystal does. r²SCAN binds that ion too weakly, and so puts the crystal too low against that mixture.", "The magnetic order is undecided, since the lowest states are too close to rank with confidence.", "The gap depends on the order: in r²SCAN and on the same k-points, another state, with opposed spins and no net moment, has a gap that is 0.05 eV wider."]}, "run_times": {"this_property": ["Our DFT code, r²SCAN single point with Bader charges (12 atoms, 288 k-points, spin-polarised): 17 s on 16 vCPUs (AMD EPYC)."]}}